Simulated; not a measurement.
{"formula": "GaSb", "space_group": "F-43m", "property": "sound speeds, the Debye temperature, and rough estimates of the thermal conductivity", "method": {"name": "Christoffel's equation for sound, starting from the crystal as relaxed in SCAN", "program": "VASP 6.6.1", "run_in": "SCAN", "by_quantity": ["Debye temperature, longitudinal speed of sound, transverse speed of sound: SCAN, from the elastic constants"], "in_general": "The elastic constants, from strained cells in the ground state's own method, give the speeds and the Debye temperature. Cahill's model gives the conductivity of a glass, and Slack's formula a rough one for the crystal, with no scattering calculated and the anharmonicity guessed from Poisson's ratio. In our test on 51 measured crystals, with r²SCAN's elastic constants, Slack's was typically off by a factor of 2.6, either way. The ground state's own program gives the stresses. Our own scripts fit the elastic constants to them, and apply the published formulas."}, "values": {"longitudinal_sound_speed_of_a_polycrystal_in_km/s": 4.25, "shear_sound_speed_of_a_polycrystal_in_km/s": 2.48, "Debye_mean_of_the_sound_speeds_in_km/s": 2.73, "highest_sound_speed_in_any_direction_in_km/s": 4.51, "lowest_sound_speed_in_any_direction_in_km/s": 2.07, "acoustic_impedance_of_a_polycrystal_in_MRayl": 23.6, "Debye_temperature_from_the_elastic_constants_in_K": 266, "least_lattice_thermal_conductivity_at_300_K_by_Cahill's_model_in_W/(m_K)": 0.52, "lattice_thermal_conductivity_at_300_K_by_Slack's_formula_in_W/(m_K)": null}, "structure": {"cell": {"a": 6.119}, "sites": [["Ga", "4a", 0, 0, 0], ["Sb", "4c", 0.25, 0.25, 0.25]], "relaxed_in": "SCAN", "starting_structure": "a calculated one from the Materials Project"}, "notes_on_the_results": {"notes": ["Sound, from the elastic constants by VASP's SCAN: in a polycrystal 4.25 km/s lengthwise and 2.48 in shear, from a bulk modulus of 54.9 GPa, a shear modulus of 34.1 GPa and a density of 5.55 g/cm³. Its acoustic impedance is 23.6 MRayl.", "The three waves' speeds in km/s are 3.95, 2.79 and 2.79 along a. Over all directions they range from 2.07 to 4.51.", "Debye temperature: 266 K, from a mean speed of 2.73 km/s, which is over the single crystal's directions and weights the slowest waves most.", "Cahill's model gives 0.52 W/(m K) at 300 K for the conductivity that its lattice would have as a glass, which is roughly the least that it could have.", "In SCAN it is a metal, whose electrons carry and scatter heat, so Slack's estimate is left out."]}, "run_times": {"this_calculation": ["The learned potential PET-OMat, finite-difference Hessian to precondition DFT's relaxation, 2 runs (2 atoms): 9 s each on 4 vCPUs (AMD EPYC).", "VASP, SCAN relaxation in a fixed cell for the elastic constants, 2 runs (2 atoms, 19×19×19 k-mesh): 22 min (3 steps) and 24 min (4 steps) on 16 vCPUs (AMD EPYC).", "Together these used 12 vCPU-hours."]}}